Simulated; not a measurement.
{"formula": "MgGeS3", "space_group": "P2_1/c", "property": "relaxed structure and formation energy", "method": {"name": "r²SCAN+rVV10", "program": "dft", "known_error": "On layered crystals in our tests, it missed measured formation enthalpies by 0.08 eV per atom and volumes by 1.9% on average. Its competing phases and elements may have used any of our builds. Put on one zero, their energies agreed within 0.13 meV per atom in nine of ten, but about one magnetic run in fifty ended in another state."}, "notes": ["The hull is built from a list of measured and predicted phases of these elements, in the same method. Most of those were relaxed by a learned potential and then loosely by DFT, which in a few left the potential's cell as it was.", "A label such as S1 counts that element's sites, in the structure's order.", "The formation energy is relative to hcp Mg, diamond Ge and orthorhombic S₈.", "Our list of phases has no other structure of this formula, so none was compared.", "The gap in r²SCAN+rVV10 is typically 20 to 30% too narrow, by our tests."], "structure": {"cell": {"a": 8.543, "b": 8.462, "c": 6.748, "beta": 94.49}, "sites": [["Mg", "4e", 0.0215, 0.0746, 0.2241], ["Ge", "4e", 0.304, 0.6955, 0.4908], ["S", "4e", 0.082, 0.664, 0.9496], ["S", "4e", 0.2145, 0.0494, 0.9683], ["S", "4e", 0.4642, 0.751, 0.7555]], "relaxed_in": "r²SCAN+rVV10", "before_relaxation": {"source": "a calculated one from the Open Quantum Materials Database", "space_group": "P2_1/c", "cell": {"a": 8.379, "b": 8.934, "c": 6.791, "beta": 95.13}, "sites": [["Mg", "4e", 0.0224, 0.0638, 0.2277], ["Ge", "4e", 0.2972, 0.6982, 0.5036], ["S", "4e", 0.0661, 0.6715, 0.9517], ["S", "4e", 0.218, 0.0387, 0.9752], ["S", "4e", 0.4625, 0.7454, 0.7721]]}}, "values": {"formation_energy_eV_per_atom": -0.863, "energy_above_hull_meV_per_atom": 83, "cohesive_energy_eV_per_atom": 3.88, "band_gap_eV": 2.8, "gap_is_direct": true, "least_direct_gap_eV": 2.8, "density_g_per_cm3": 2.64, "volume_Å3_per_atom": 24.32, "magnetic_order": "none", "dimensions_of_bonding": 2, "is_polar": false, "nearest_neighbours_Å": {"Ge–S": 2.21, "Mg–S": 2.49}, "neighbours": {"Mg": "5 S at 2.49 to 2.62 Å", "Ge": "4 S (2 at 2.21, 1 at 2.22 and 1 at 2.24 Å) [GeS₄ tetrahedron, angles 99 to 117°]", "S1": "1 Ge at 2.24 Å and 3 Mg (1 at 2.55, 1 at 2.56 and 1 at 2.62 Å)", "S2": "1 Ge at 2.21 Å and 2 Mg at 2.49 and 2.54 Å", "S3": "2 Ge at 2.21 and 2.22 Å (104° apart)"}, "shortest_distances_of_other_pairs_Å": {"Mg–Ge": 3.2, "Mg–Mg": 3.27, "Ge–Ge": 3.5}, "lowest_mixture_of_other_formulas": [{"formula": "Mg2GeS4", "space_group": "Pnma", "share_of_atoms": 0.7, "formation_energy_eV_per_atom": -1.181, "structure_is_from": "the Materials Project"}, {"formula": "GeS2", "space_group": "I-42d", "share_of_atoms": 0.3, "formation_energy_eV_per_atom": -0.399, "structure_is_from": "the Materials Project"}], "energy_above_that_mixture_meV_per_atom": 83}, "notes_on_the_results": {"notes": ["DFT reaches this structure both by itself and after a learned potential has taken the relaxation's first steps. No distortion of lower symmetry was looked for, except any that an order of spins or orbitals brings, so the crystal may be unstable against one.", "Through its 5 S, Mg shares edges with 2 Mg and 1 Ge, and corners with 4 Mg (Mg–S–Mg 111 to 121°) and 3 Ge. Through its 4 S, Ge shares an edge with 1 Mg, and corners with 3 Mg and 2 Ge (Ge–S–Ge 104°).", "The strongest bonds, judged by their lengths, form layers, and the shortest contact between those is S–S at 3.61 Å.", "No moments survive from a start with parallel spins.", "The band gap is direct, at Γ."]}, "run_times": {"relaxation_and_ground_state": ["The learned potential PET-MAD, first guess at the structure, which DFT may not use (20 atoms): 9 s on 4 vCPUs (Intel Xeon).", "r²SCAN+rVV10 single point, 2 runs (20 atoms, 24 k-points, spin-polarised): 10 to 11 s each on 16 vCPUs (AMD EPYC).", "r²SCAN+rVV10 relaxation, 4 runs (20 atoms): from 11 s (16 k-points, 4 steps) to 16 s (16 k-points, 7 steps) on 16 vCPUs (AMD EPYC), summing to 55 s.", "r²SCAN+rVV10 single point with band energies, 2 runs (20 atoms, 24 k-points): 9 s (bands at 11 k-points) and 14 s (bands at 64 k-points) on 16 vCPUs (AMD EPYC).", "Together these used 27 vCPU-minutes."]}}